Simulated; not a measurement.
{"formula": "Zr8ON2", "space_group": "C2/m", "property": "surface energy and work function", "of": {"face": "(1 1 0)", "terminations": ["O, with Zr at 0.67 Å beneath it as cut", "Zr, with Zr at 0.40 Å and Zr at 1.30 Å beneath it as cut"]}, "method": {"name": "r²SCAN on a slab", "program": "dft", "known_error": "In our r²SCAN tests, work functions were 0.2 eV too low on average and up to 0.7 (37 faces of 16 crystals), and five elements' mean surface energies within 21% of measurement; compounds' are untested."}, "notes": ["The surface stress is rough: in our test on one face of a metal, it went from 0.8 to 1.9 N/m with the mesh and the thickness.", "The cut breaks 31.9 Zr–Zr (3.00 to 3.36 Å) and 9.6 Zr–O (2.23 to 2.28 Å) bonds per nm², for the two new faces together.", "The slab's two sides differ, so its energy and stress are their means, and any pair of numbers is in the order of the terminations.", "The slab is bare and stoichiometric. A learned potential (PET-OMat) chose its cut and starting positions, from which r²SCAN relaxed it, with its middle held. A reconstruction may have been missed, and no other thickness was tried."], "values": {"mean_surface_energy_J_per_m2": 2.06, "work_function_eV": [3.43, 3.21], "mean_tensile_surface_stress_averaged_over_directions_N_per_m": 2.1, "outer_atoms_move_out_from_slab_middle_A": [{"O": -0.23}, {"Zr": -0.03}]}, "structure": {"cell": {"a": 10.286, "b": 7.688, "c": 4.88, "beta": 91.27}, "sites": [["Zr", "4i", 0.1741, 0, 0.7341], ["Zr", "4i", 0.3904, 0, 0.2469], ["Zr", "8j", 0.1058, 0.2143, 0.2387], ["O", "2a", 0, 0, 0], ["N", "4i", 0.3858, 0, 0.7399]], "relaxed_in": "r²SCAN", "starting_structure": "a calculated one from the Alexandria database", "slab": {"atoms": 22, "thickness_A": 12.3, "surface_cell": {"a": 4.88, "b": 6.42, "gamma": 89.0}}}, "ground_state": {"method": "r²SCAN", "program": "dft", "energy_above_hull_meV_per_atom": 10, "magnetic_order": "none"}, "notes_on_the_results": {"notes": ["Another cut of this face gives 2.02 J/m²."]}, "run_times": {"this_property": ["The learned potential PET-OMat, first guess at the structure, which DFT may not use (11 atoms): 10 s on 4 vCPUs (Intel Xeon).", "The learned potential PET-OMat, screening and relaxations of candidate slabs, 3 runs (at most 112 atoms): from 37 s (1 face) to 4.0 min (12 faces) on 16 vCPUs (AMD EPYC), summing to 5.6 min.", "r²SCAN relaxation in a fixed cell, 2 runs (cell with vacuum): 64 s (33 atoms, 36 k-points, 5 steps) and 2.3 min (66 atoms, 18 k-points, 8 steps) on 16 vCPUs (AMD EPYC).", "r²SCAN relaxation in a fixed cell (22 atoms, 40 k-points, cell with vacuum, 5 steps): 58 s on 4 vCPUs (Intel Xeon 6975P-C).", "r²SCAN single point, 4 runs: from 48 s (11 atoms, 1,134 k-points) to 5.2 min (33 atoms, 81 k-points, cell with vacuum) on 4 vCPUs (Intel Xeon), summing to 12 min.", "r²SCAN single point (66 atoms, 45 k-points, cell with vacuum): 2.2 min on 16 vCPUs (AMD EPYC).", "r²SCAN single point (22 atoms, 630 k-points): 6 s on one H100 GPU.", "r²SCAN relaxation in a fixed cell, 3 runs (cell with vacuum): from 76 s (22 atoms, 48 k-points, 6 steps) to 1.9 min (44 atoms, 24 k-points, 7 steps) on 16 vCPUs (Intel Xeon), summing to 5.0 min.", "r²SCAN single point, 6 runs: from 76 s (11 atoms, 1,188 k-points) to 2.4 min (22 atoms, 660 k-points) on 16 vCPUs (Intel Xeon), summing to 11 min.", "Together these used 8.1 vCPU-hours and 6 s of an H100.", "These runs were for 6 cuts of its faces together."]}}